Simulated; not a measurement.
{"step": "CH3C(CH2)O* + O* → CH3C(CH)O* + OH*", "face": "Mo(110)", "about": "Part of a network of reactions for the thermal atomic layer deposition of Mo on itself. The slab was cut from the crystal at rev-vdW-DF2's lattice (a = 3.149 Å), and is 6.7 Å thick, with its lowest 50% of atoms held. In rev-vdW-DF2's tests of this slab with Cl, CO and an adatom, a finer k-mesh than the energies' moved an energy of adsorption by up to 0.03 eV (1.5%), a wider cell (where the site was the same) by 0.02 eV (0.8%), and more held layers by 0.02 eV (0.9%), where the percentages are of those energies' mean size. ", "method": "Plane-wave PAW DFT in our DFT code. rev-vdW-DF2 made the structures and vibrations, from starts that learned potentials proposed, and r²SCAN+rVV10, optB88-vdW and RPBE are single points on those structures. optB88-vdW is close kin to rev-vdW-DF2, so their agreement shows little, and RPBE has no dispersion, so it binds large fragments too weakly. A star marks what is adsorbed. Each fragment is alone in its cell on a clean face, where a film that grows is crowded and rough. Energies are electronic, with no zero-point energy unless they say so. The slab is Mo64, with its lowest 32 atoms held, in a cell of 1.12 nm² by 25 Å, with a dipole correction. Its k-mesh is 2×2 shifted for structures and 3×3 for energies, which are extrapolated from a Gaussian smearing of 0.2 eV. Each energy had a search for lower electronic states. rev-vdW-DF2's also tested for a magnet, and the other methods have spin only where it found one. Wavenumbers are with the slab held still, so by the reduced mass the stretch of a bond to one of its atoms is too low, by up to about half where that atom is much the lighter. Reactants and products are each at their lowest found, and apart, from runs that aren't among those timed here. Atoms count as bonded within 1.22 times the sum of their covalent radii plus 0.1 Å, and hollows of different stacking aren't told apart.", "search": "The learned potential PET-MAD began 18 scans and 40 guesses with the bonds half made, and refined the lowest, which it also tried at 24 other places. Another learned potential climbed from 32 copies of the lowest tops. DFT tried 4 of the lowest paths, and a lower one may exist. Moves between sites and conformers are taken to be faster than the step. One calculator jumped between all these structures, which is the likely cause of any warning on its trajectory's energy.", "known_errors": ["Against 15 barriers of small molecules on Ru, Rh, Ir and NiAl, derived from measurements (three are those of functionals that match molecular beams, one of them RPBE), the mean absolute error was 0.41 eV (46% of the mean size) in rev-vdW-DF2, 0.50 (55%) in r²SCAN+rVV10, 0.35 (39%) in optB88-vdW and 0.16 (18%) in RPBE. On average rev-vdW-DF2 put the 7 from the gas 0.56 eV (77%) too low, the 5 splittings on the surface 0.29 eV (31%) too low and the 3 recombinations 0.28 eV (22%) too high. In rev-vdW-DF2, 29 differences between them of over 0.2 eV (0.87 on average) were 58% off, and 86% had the right sign. So rev-vdW-DF2 missed our pass mark (0.2 eV and 25%, with differences under 50% off and 85% right in sign). RPBE met it. Trends between faces are barely tested. No measured case had a halogen, a precursor or a large ligand, or was on Mo or a silicide.", "A random 162 steps were searched again on PET-MAD alone, about three times as hard and from another seed. In rev-vdW-DF2 its top was over 0.1 eV lower (about 14% of a typical barrier) in 24, and that much higher in 11. Only 10 of the lower ones were converged saddles that lead to the products, and those were at most 0.5 eV lower.", "As a test of the program alone, VASP made r²SCAN+rVV10 single points on the same structures for 1099 steps of smaller fragments without spin. Its barriers differed from our DFT code's by a mean 0.004 eV (0.6% of their mean size), and by at most 0.03."], "outcome": "The top is a saddle that was converged on DFT's forces, with a negative curvature along its mode. DFT relaxations from its two sides gave the structures before and after it. Those could stop at 0.05 eV/Å, so either may be a shelf and no true minimum.", "top_above_the_reactants_eV": {"rev-vdW-DF2": 1.35, "r²SCAN+rVV10": 1.37, "optB88-vdW": 1.39, "RPBE": 1.43, "range": "0.08 eV, 6% of their mean size (0.04 eV without RPBE)"}, "reaction_energy_eV": {"rev-vdW-DF2": 0.69, "r²SCAN+rVV10": 0.65, "optB88-vdW": 0.74, "RPBE": 0.73, "range": "0.09 eV, 13% of their mean size (0.09 eV without RPBE)", "signs": "agree"}, "rates": {"about": "By transition-state theory, at kT/h over the highest in free energy of the top and the two sides, with no tunnelling, diffusion or count of equivalent paths. Where two fragments meet, a constant is per site, and is to be multiplied by both coverages. The adsorbate's atoms vibrate harmonically on a rigid slab, with imaginary modes and those under 50 cm⁻¹ raised to that, which understates the entropy of what is loosely bound.", "°C": [200, 300, 400], "forward": {"rev-vdW-DF2_zero_point_change_to_the_top_eV": -0.11, "rev-vdW-DF2_prefactor_over_the_top_at_300_°C_per_s": "8.0e+12", "log10_rate_constant_per_s": {"rev-vdW-DF2": [-0.3, 2.0, 3.7], "r²SCAN+rVV10": [-0.5, 1.9, 3.5], "optB88-vdW": [-0.8, 1.6, 3.3], "RPBE": [-1.1, 1.4, 3.1], "range": [0.8, 0.6, 0.6], "range_without_RPBE": [0.5, 0.4, 0.4]}}, "backward": {"rev-vdW-DF2_zero_point_change_to_the_top_eV": -0.09, "rev-vdW-DF2_prefactor_over_the_top_at_300_°C_per_s": "5.1e+12", "log10_rate_constant_per_s": {"rev-vdW-DF2": [6.6, 7.6, 8.4], "r²SCAN+rVV10": [6.0, 7.2, 8.0], "optB88-vdW": [6.6, 7.7, 8.4], "RPBE": [6.2, 7.3, 8.1], "range": [0.6, 0.5, 0.4], "range_without_RPBE": [0.6, 0.5, 0.4]}}}, "in_rev-vdW-DF2": {"apart": {"CH3C(CH2)O*": "C to 2 Mo; H to 1 Mo; C to 1 Mo; O to 2 Mo", "O*": "O to 3 Mo", "CH3C(CH)O*": "C to 3 Mo; C to 2 Mo; O to 2 Mo", "OH*": "O to 3 Mo"}, "along_the_path": {"before": {"eV_against_the_top_on_the_structures_mesh": -0.99, "parting_C1–H3_Å": 1.11, "forming_H3–O10_Å": 2.23, "bonded": "C to 2 Mo; C to 1 Mo; O to 3 Mo (×2)"}, "top": {"eV_against_the_top_on_the_structures_mesh": 0.0, "parting_C1–H3_Å": 1.52, "forming_H3–O10_Å": 1.19, "bonded": "C to 2 Mo; H to 1 Mo; C to 1 Mo; O to 3 Mo (×2)"}, "after": {"eV_against_the_top_on_the_structures_mesh": -0.36, "parting_C1–H3_Å": 2.64, "forming_H3–O10_Å": 0.98, "bonded": "C to 2 Mo; C to 1 Mo; O to 3 Mo; O to 2 Mo"}}, "at_the_top": {"bonds_to_the_slab_Å": {"C1–Mo(s)": [2.23, 2.36], "H3–Mo(s)": [2.07], "C4–Mo(s)": [2.28], "O9–Mo(s)": [2.12, 2.15, 2.52], "O10–Mo(s)": [2.08, 2.08, 2.36]}, "own_bonds_Å": {"C1–C4": 1.42, "C4–C5": 1.5, "C4–O9": 1.4, "H3–O10": 1.19}, "bader_charge_e": -1.87, "bader_charges_e": {"C1": -0.54, "C4": 0.31, "C5": 0.04, "O9": -1.11, "O10": -1.11}, "work_function_eV": {"clean": 4.84, "with_it": 4.34}, "d_band_centre_of_the_bonded_atoms_when_clean_eV": -0.21, "largest_move_of_a_slab_atom_Å": 0.19, "wavenumbers_cm-1": "1254i 105 124 183 192 228 269 292 362 415 478 503 516 638 782 819 955 994 1006 1098 1170 1301 1351 1397 1416 1427 2918 2991 3009 3036", "structure_Å": "C1 0.00 0.00 1.92; H2 0.83 0.23 2.59; H3 -0.58 -1.40 1.92; C4 -1.17 0.76 2.19; C5 -1.42 1.63 3.38; H6 -0.49 2.13 3.68; H7 -1.78 1.02 4.23; H8 -2.18 2.39 3.16; O9 -2.34 0.34 1.53; O10 -1.26 -2.24 1.43; Mo(s) -0.57 1.37 0.08; Mo(s) 0.44 -1.25 0.12; Mo(s) -3.41 1.36 0.02; Mo(s) -2.52 -1.25 0.10; Mo(s) -1.48 -3.81 0.08"}}, "run_times": ["a search for a fragment's poses with the learned potential PET-MAD (73 atoms): 268 s on 16 vCPUs (AMD EPYC).", "a search for a step's saddles with the learned potential PET-MAD (74 atoms): 1,565 s on 16 vCPUs (AMD EPYC).", "rev-vdW-DF2 search for a saddle and its ends in our DFT code, with the learned potential PET-MAD choosing the steps, 2 runs (74 atoms): 452 to 1,231 s each on 16 vCPUs (AMD EPYC).", "rev-vdW-DF2 relaxation of a slab in our DFT code (64 atoms): 29 s on 16 vCPUs (AMD EPYC).", "rev-vdW-DF2 single point on a slab in our DFT code, with a search for lower electronic states, 3 runs (64 to 74 atoms): 20 to 419 s each on 16 vCPUs (AMD EPYC).", "r²SCAN+rVV10 single point on a slab in our DFT code, with a search for lower electronic states, 2 runs (64 to 74 atoms): 166 to 209 s each on 16 vCPUs (AMD EPYC).", "optB88-vdW single point on a slab in our DFT code, with a search for lower electronic states, 2 runs (64 to 74 atoms): 41 to 83 s each on 16 vCPUs (AMD EPYC).", "RPBE single point on a slab in our DFT code, with a search for lower electronic states, 2 runs (64 to 74 atoms): 45 to 68 s each on 16 vCPUs (AMD EPYC).", "searches for saddles and their ends with a learned potential, and not DFT (74 atoms): 9 s on one shared H100.", "rev-vdW-DF2 force constants of an adsorbate by finite differences in our DFT code, 2 runs (74 atoms): 495 to 613 s each on 16 vCPUs (AMD EPYC)."]}